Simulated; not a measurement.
{"formula": "Th2Pd2In", "space_group": "P4/mbm", "property": "surface energy and work function", "of": {"face": "(1 1 0)", "termination": "half a plane of In, with Th at 0.83 Å beneath it as cut"}, "method": {"name": "r²SCAN on a slab", "program": "dft", "known_error": "In our r²SCAN tests, work functions were 0.2 eV too low on average and up to 0.7 (37 faces of 16 crystals), and five elements' mean surface energies within 21% of measurement; compounds' are untested."}, "notes": ["The surface stress is rough: in our test on one face of a metal, it went from 0.8 to 1.9 N/m with the mesh and the thickness.", "The cut leaves half of one plane on each side, and a face that ends in a whole plane can have very different values.", "The cut breaks 18.6 Th–In (3.49 Å), 9.3 Pd–In (3.10 Å) and 9.3 Th–Pd (2.92 Å) bonds per nm², for the two new faces together.", "The slab is bare and stoichiometric. A learned potential (PET-OMat) chose its cut and starting positions, from which r²SCAN relaxed it. A reconstruction may have been missed, and no other thickness was tried.", "The values leave out spin–orbit coupling."], "structure": {"cell": {"a": 7.891, "c": 3.861}, "sites": [["Th", "4g", 0.1759, 0.6759, 0], ["Pd", "4h", 0.3719, 0.8719, 0.5], ["In", "2b", 0, 0, 0.5]], "relaxed_in": "r²SCAN", "starting_structure": "a calculated one from the Open Quantum Materials Database", "slab": {"atoms": 30, "thickness_A": 16.7, "surface_cell": {"a": 3.86, "b": 11.16, "gamma": 90.0}}}, "values": {"surface_energy_J_per_m2": 1.43, "work_function_eV": 3.77, "tensile_surface_stress_averaged_over_directions_N_per_m": 1.1, "outer_atoms_move_out_from_slab_middle_A": {"In": -0.13}}, "ground_state": {"method": "r²SCAN", "program": "dft", "energy_above_hull_meV_per_atom": 0, "magnetic_order": "none"}, "notes_on_the_results": {"notes": ["Another cut of this face gives 1.38 J/m², as the mean of its two sides."]}, "run_times": {"this_property": ["The learned potential PET-OMat, first guess at the structure, which DFT may not use (10 atoms): 8 s on 4 vCPUs (Intel Xeon).", "The learned potential PET-OMat, screening and relaxations of candidate slabs, 3 runs (at most 112 atoms): from 40 s (1 face) to 3.5 min (10 faces) on 16 vCPUs (AMD EPYC), summing to 5.2 min.", "r²SCAN relaxation in a fixed cell, 5 runs (cell with vacuum): from 62 s (20 atoms, 50 k-points, 6 steps) to 3.0 min (30 atoms, 40 k-points, 5 steps) on 16 vCPUs (AMD EPYC), summing to 8.7 min.", "r²SCAN single point, 9 runs: from 20 s (10 atoms, 882 k-points) to 1.7 min (40 atoms, 56 k-points, cell with vacuum) on 16 vCPUs (AMD EPYC), summing to 7.9 min.", "Together these used 5.8 vCPU-hours.", "These runs were for 5 cuts of its faces together."]}}